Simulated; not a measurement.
{"formula": "ZnInGaO4", "space_group": "R3m", "property": "point defect", "of": {"defect": "Ca on Zn's site"}, "method": {"name": "HSE06 supercell at one k-point, with the atoms relaxed from where r²SCAN left them after a search in PBEsol, and corrected for its size", "program": "VASP 6.6.1, with our DFT code for the band gap and the permittivities, and pydefect 0.10.1 for the correction", "known_error": "This sort of defect wasn't checked systematically, but donors' levels deeper than 0.1 eV were 0.3 eV from measured ones on average, and anion vacancies' 0.5 eV; those tests had no relaxation in the hybrid. This method failed a later check on impurities of many sorts, though it would have passed without the cases in Ge. It missed 11 of 52 measured levels, and we allowed at most a fifth. With each missed one put at a band edge, it was off by 17% of the gap on average, and a guess of mid-gap by 24%. That leaves out 54 more, which it hadn't settled or hadn't been run for. Of the 33 in hosts other than Ge it missed 2, and was off by 9%, against that guess's 24%."}, "notes": ["Charges from +2 to −2 were calculated, in a supercell of 63 atoms whose images lie 9.9 Å apart. There, at one mean-value k-point, away from Γ, VASP relaxed 20 defect structures with PBEsol, and then, with r²SCAN, the best at each charge that the defect held. A relaxation stops, often at its first step in the second functional, once it is predicted to gain under 4 meV more in the first or 8 meV in the second, and that gain is counted. One that runs out of steps may have up to 50 meV left. The size correction (after Kumagai and Oba) uses a static permittivity of 9.4 to 13.0 by axis.", "An electron that might trap itself beside it wasn't sought. Only the nearest neighbours are listed, so longer bonds may be left out.", "The remaining notes are on the crystal's structure and ground state.", "The gap of an oxide of Zn, Cd, In or tetravalent Sn in r²SCAN is often half the real one."], "structure": {"cell": {"a": 3.311, "c": 25.764}, "sites": [["Zn", "3a", 0, 0, 0], ["In", "3a", 0, 0, 0.2157], ["Ga", "3a", 0, 0, 0.4316], ["O", "3a", 0, 0, 0.0977], ["O", "3a", 0, 0, 0.3553], ["O", "3a", 0, 0, 0.5074], ["O", "3a", 0, 0, 0.9235]], "relaxed_in": "r²SCAN", "starting_structure": "a calculated one from the Materials Project"}, "values": {"stable_charges": null, "transition_levels": null}, "ground_state": {"method": "r²SCAN", "program": "our DFT code", "energy_above_hull_meV_per_atom": 22, "magnetic_order": "none"}, "notes_on_the_results": {"notes": ["The defect's levels aren't settled, since the search for a trapped hole found only one that has at most a quarter of its orbital on any one atom, and whose depth this method can't give. What follows is what came out all the same, and none of it is settled.", "VASP then relaxed the perfect cell and two of the defect's structures in HSE06, on the same lattice. The perfect cell's atoms moved by up to 0.02 Å, which gained 0.02 eV, and the defect's structures were given the same moves beforehand. The valence-band top is the perfect cell's highest level, moved by r²SCAN's step from its k-point to the true top. The gap of 3.03 eV is HSE06's by our DFT code on r²SCAN's structure, plus the 0.02 eV by which relaxing widened it at the cell's k-point.", "The states that are counted give no level in the gap.", "Counting from the valence-band top, the study from r²SCAN's energies, in HSE06's gap of 3.01 eV on r²SCAN's structure, has no level in the gap.", "At a charge of 0, it has 5 O at 2.16 to 2.42 Å, where Zn had 5 O at 1.98 to 2.53 Å.", "At a charge of +2 it can rearrange, but the best such structure that was found misses being stable by 0.36 eV where it comes nearest: it has 5 O at 2.14 to 2.43 Å, where Zn had 5 O at 1.98 to 2.53 Å, and lies 0.7 Å off the site, and 2 O atoms have moved 0.9 to 1.0 Å off their sites, and two O have formed a bond of 1.47 Å.", "The defect's own relaxation in HSE06 gained 0.11 eV at +2 and 0.02 eV at 0.", "No functional gave this defect settled charges or levels, so there are none to compare.", "Across a series of dopants on Zn's site in this crystal, r²SCAN, HSE06 and DD-RSH-CAM mostly agree on the trend of the levels that all three give as values. Among 15 dopants, 74 pairs of those levels have the same charges and lie at least 5% of the gap apart in some functional, and all three put 62 of these pairs in the same order. That leaves out any level that one of them doesn't settle, on which they may agree less. On whether a dopant can turn positive, negative, both or neither anywhere in the gap, they agree for 13 of the 15 whose stable charges all three give."]}, "run_times": {"this_property": ["Our DFT code, r²SCAN single point (7 atoms, 121 k-points): 4 s on 4 vCPUs (AMD EPYC).", "Our DFT code, HSE06 single point with band energies (7 atoms, 121 k-points, bands at 3 k-points): 31 s on 16 vCPUs (AMD EPYC).", "Our DFT code, r²SCAN single point with band energies (7 atoms, 432 k-points, bands at 4 k-points): 5 s on 4 vCPUs (AMD EPYC).", "Our DFT code, r²SCAN DFPT Γ-point phonons, permittivity and Born charges with their ground state (7 atoms, 256 k-points, further k-points of its own for the field's response): 15 s on 16 vCPUs (AMD EPYC).", "pydefect, finite-size charge corrections, 25 runs: 1 to 4 s each on 4 vCPUs, summing to 58 s.", "Its runs, timed or not, include those on the perfect crystal, and the semilocal search for the defect's structures."]}}